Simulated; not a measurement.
{"formula": "ScInTe3", "space_group": "Cmc2_1", "property": "point defect", "of": {"defect": "F on Te's site", "site": ["Te", "4a", 0, 0.3964, 0.695]}, "method": {"name": "HSE06 supercell at one k-point, with the atoms held where r²SCAN+rVV10 left them after a search in PBEsol, and corrected for its size", "program": "VASP 6.6.1, with our DFT code for the band gap and the permittivities, and pydefect 0.10.1 for the correction", "known_error": "Twenty donors' levels were 0.13 eV from measured ones on average, but the eight deeper than 0.1 eV were 0.3 off and the worst 1.2."}, "notes": ["Charges from +1 to −1 were calculated, in a supercell of 50 atoms whose images lie 11.1 Å apart. There, at one mean-value k-point, away from Γ, VASP relaxed 13 defect structures with PBEsol, and then, with r²SCAN+rVV10, the best at each charge that the defect held. A relaxation stops, often at its first step in the second functional, once it is predicted to gain under 4 meV more in the first or 8 meV in the second, and that gain is counted. One that runs out of steps may have up to 50 meV left. The size correction (after Kumagai and Oba) uses a static permittivity of 9.3 to 18.2 by axis. Of three sites it is on the one that is lowest at a charge of +1, by 0.09 and 0.46 eV in PBEsol. Its other charges were started only there, and on another site its levels may differ.", "Only the nearest neighbours are listed, so longer bonds may be left out.", "The remaining notes are on the crystal's structure and ground state.", "Without spin–orbit coupling, a narrow gap in r²SCAN+rVV10 of a compound of Sb, Te, Hg or Tl can be too wide as well as too narrow.", "With spin–orbit coupling a gap in r²SCAN+rVV10 is usually too narrow, so it needn't be nearer the real one than the gap without."], "caution": "Some of these results are doubtful; see the notes after them.", "values": {"host_band_gap_eV": 1.16, "stable_charges": [1, 0, -1], "transition_levels": [{"charges": "+1/0", "above_valence_band_eV": 0.37, "below_conduction_band_eV": 0.79}, {"charges": "0/-1", "above_valence_band_eV": 0.57, "below_conduction_band_eV": 0.59}]}, "structure": {"cell": {"a": 4.281, "b": 21.829, "c": 7.065}, "sites": [["Sc", "4a", 0, 0.1675, 0], ["In", "4a", 0, 0.3809, 0.0804], ["Te", "4a", 0, 0.0582, 0.7542], ["Te", "4a", 0, 0.2683, 0.2816], ["Te", "4a", 0, 0.3964, 0.695]], "relaxed_in": "r²SCAN+rVV10", "starting_structure": "a calculated one from the Alexandria database"}, "ground_state": {"method": "r²SCAN+rVV10", "program": "our DFT code", "energy_above_hull_meV_per_atom": 18, "magnetic_order": "none"}, "notes_on_the_results": {"notes": ["VASP then ran HSE06 on four of the defect's structures and on the perfect cell, with the atoms held. Those are the states that were stable in r²SCAN or might become so, and the hybrid hasn't tested any other charge. The valence-band top is the perfect cell's highest level, moved by r²SCAN's step from its k-point to the true top, and the gap of 1.2 eV is HSE06's by our DFT code. These values leave out spin–orbit coupling, which narrows the ground state's gap by 0.27 eV.", "As the Fermi level rises through the gap, the defect's charge goes from +1 to 0, then −1. (+1/0) lies 0.37 eV above the valence-band top and 0.79 eV below the conduction-band bottom. (0/−1) lies 0.57 eV above the valence-band top and 0.59 eV below the conduction-band bottom.", "Counting from the valence-band top, the study from r²SCAN+rVV10's energies, in the same gap, has (+1/0) at 0.21 eV; (0/−1) at 0.47 eV.", "At a charge of +1, it has 2 Sc at 2.07 Å, where Te had 1 In at 2.74 Å and 2 Sc at 2.90 Å (of which 1 In is now 3.90 Å away), and lies 1.1 Å off the site. At a charge of 0, with one unpaired electron and 44% of the atoms' spin on one In, it has 2 Sc at 2.08 Å, where Te had 1 In at 2.74 Å and 2 Sc at 2.90 Å (of which 1 In is now 3.28 Å away), and lies 1.1 Å off the site. At a charge of −1, it has 2 Sc at 2.07 Å, where Te had 1 In at 2.74 Å and 2 Sc at 2.90 Å (of which 1 In is now 3.10 Å away), and lies 1.2 Å off the site.", "The charge 0 is stable by only 0.10 eV, which is within this method's error, so it may not be stable at all."]}, "run_times": {"this_property": ["Our DFT code, r²SCAN single point, 2 runs (10 atoms): 9 s (36 k-points) and 17 s (120 k-points) on 4 vCPUs (AMD EPYC 9R45).", "Our DFT code, r²SCAN single point with band energies (10 atoms, 60 k-points, bands at 103 k-points): 14 s on 16 vCPUs (AMD EPYC).", "Our DFT code, r²SCAN single point with band energies, 2 runs (10 atoms): 17 s (60 k-points, bands at 16 k-points) and 19 s (80 k-points, bands at 4 k-points) on 4 vCPUs.", "Our DFT code, HSE06 single point (10 atoms, 80 k-points): 1.8 min on 32 vCPUs (AMD EPYC).", "Our DFT code, r²SCAN DFPT Γ-point phonons, permittivity and Born charges with their ground state (10 atoms, 60 k-points, 240-point k-mesh for the density and further k-points of its own for the field's response): 16 min on 4 vCPUs (Intel Xeon Platinum 8488C).", "pydefect, finite-size charge corrections, 17 runs: 2 to 3 s each on 4 vCPUs (AMD EPYC), summing to 38 s.", "Its runs, timed or not, include those on the perfect crystal, and the semilocal search for the defect's structures."]}}